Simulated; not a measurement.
{"formula": "Sc3RuIr2", "space_group": "P-3m1", "property": "orbital make-up of the electronic states", "method": {"name": "r²SCAN, with Löwdin's projections of the states", "program": "our DFT code", "known_error": "In our tests on 61 crystals, our DFT code and VASP agreed within 0.05 eV on a centre and 1 point on a share nine times in ten, but another choice of orbitals often changes a share by 10 to 60% of itself, and typically moves a centre by 0.1 eV, or by 0.3 for an early metal's d and 0.7 for a metal's p."}, "notes": ["Our DFT code projects the states on free atoms' orbitals, made orthogonal by Löwdin's method, and our own script averages over energy, so counts and shares are approximate.", "A shell's centre is the mean energy of the middle 80% of its filled states, over all its element's atoms, and its marks are the means around their 10% and 90% points. Its count includes its share of the bonds, so a formally empty shell has one too.", "Energies are from the Fermi level, and states are counted down to −12 eV, or −17 for Sc 3d. A shell may have gaps between its marks, so its centre is a mean and needn't be a level. Weight in a distant band can pull a mark far out, and the centre too.", "Densities of states are of both spins, and are converged to about 5%, except beside narrow peaks and in dips. Those at the Fermi level are averaged over about 0.1 eV, so beside a steep edge they take in its tail.", "The rest of the states lies in shells that aren't named, such as most elements' outer s, or in no orbital, as between the atoms. Most metals' empty p shells aren't projected on, so their neighbours' counts and shares take in part of that weight.", "The d shell of Sc is wide enough to take in part of the neighbours' states, so its weight in the filled states and at the Fermi level can be too high.", "These states are calculated without spin–orbit coupling, which would split Ir 5d."], "structure": {"cell": {"a": 4.53, "c": 11.09}, "sites": [["Sc", "2c", 0, 0, 0.2482], ["Sc", "2d", "1/3", "2/3", 0.0829], ["Sc", "2d", "1/3", "2/3", 0.5848], ["Ru", "2d", "1/3", "2/3", 0.8325], ["Ir", "1a", 0, 0, 0], ["Ir", "1b", 0, 0, 0.5], ["Ir", "2d", "1/3", "2/3", 0.3336]], "relaxed_in": "r²SCAN", "starting_structure": "a calculated one from the Alexandria database"}, "values": {"filled_shells": {"Sc 3d": {"electrons_per_atom": 1.9, "centre_eV": -2.34, "lower_mark_eV": -4.2, "upper_mark_eV": -0.5}, "Ru 4d": {"electrons_per_atom": 7.5, "centre_eV": -1.79, "lower_mark_eV": -3.5, "upper_mark_eV": -0.8}, "Ir 5d": {"electrons_per_atom": 8.1, "centre_eV": -2.7, "lower_mark_eV": -3.9, "upper_mark_eV": -1.3}}, "states_at_the_fermi_level_per_eV_per_atom": 0.39, "mean_states_per_eV_per_atom_in_ranges_from_the_fermi_level": {"−1.5 to 0 eV": 0.96, "−0.3 to 0 eV": 0.44, "0 to 0.3 eV": 0.29, "0 to 1.5 eV": 0.33}, "shares_at_the_fermi_level_percent": {"Sc 3d": 40, "Ir 5d": 14, "Ru 4d": 13, "the rest": 33}, "states_at_the_fermi_level_per_eV_per_atom_of_its_element": {"Sc 3d": 0.32, "Ru 4d": 0.31, "Ir 5d": 0.17}}, "ground_state": {"method": "r²SCAN", "program": "our DFT code", "energy_above_hull_meV_per_atom": 0, "magnetic_order": "none"}, "notes_on_the_results": {"notes": ["Within 1.5 eV of the Fermi level the density of states, per eV and atom and averaged over about 0.1 eV, is highest (1.72) at −1.35 eV. Within 1.5 eV of the Fermi level it is lowest (0.100) at +0.70 eV."]}, "run_times": {"this_property": ["Our DFT code, r²SCAN single point with density of states (12 atoms, 324 k-points, 1,734-point k-mesh for the density of states): 19 s on 16 vCPUs (AMD EPYC)."]}}